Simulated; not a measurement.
{"formula": "CoSc2O4", "space_group": "Fd-3m", "property": "band gap", "method": {"name": "HSE06, without phonons or spin–orbit coupling", "program": "dft", "known_error": "In our tests on 44 magnetic insulators of 3d metals, HSE06 missed the measured gap, mostly an edge of absorption, by 0.7 eV on average, and was usually too wide."}, "notes": ["Whether the gap is direct is judged in the zone of the magnetic cell, which is twice as large as the crystal's primitive cell and folds its bands.", "Excitations within a partly filled d shell can absorb light far below this gap.", "The remaining notes are on the crystal's structure and ground state.", "r²SCAN+U can choose the wrong magnetic order, or give one to a crystal that really has none."], "values": {"band_gap_eV": 4.77, "gap_type": "indirect, but nearly direct", "least_direct_gap_eV": 4.79, "sizes_of_the_largest_moments_within_atomic_spheres_μB": {"Co": 2.58}}, "structure": {"origin_choice": 2, "cell": {"a": 8.747}, "sites": [["Co", "8a", 0.125, 0.125, 0.125], ["Sc", "16d", 0.5, 0.5, 0.5], ["O", "32e", 0.2592, 0.2592, 0.2592]], "relaxed_in": "r²SCAN+U (U = 2.3 eV on Co)", "starting_structure": "a calculated one from the Open Quantum Materials Database"}, "ground_state": {"method": "r²SCAN+U", "program": "dft", "energy_above_hull_meV_per_atom": 35, "band_gap_eV": 3.71, "magnetic_order": "antiferromagnetic"}, "run_times": {"this_property": ["HSE06 single point with band energies (28 atoms, 3×3×3 k-mesh, bands at 11 k-points, spin-polarised): 63 s on 16 vCPUs (AMD EPYC)."]}}